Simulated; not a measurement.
{"formula": "SrMn2As2", "space_group": "P-3m1", "property": "relaxed structure and ground state", "method": {"name": "revPBE+D3", "program": "dft", "in_general": "The crystal is relaxed with density functional theory in a plane-wave PAW code, using revPBE+D3, with spin. That is revPBE, a GGA functional, with the D3(BJ) correction for dispersion forces. DFT starts from a learned potential's guess (PET-MAD or PET-OMat) where that lies near the starting structure, and from the starting structure too where the guess goes far. A few collinear magnetic orders are tried wherever a moment survives, and the relaxation keeps the starting symmetry unless such an order lowers it. All this is at 0 K, for perfectly ordered crystals, without zero-point energy, spin–orbit coupling or a Hubbard U."}, "values": {"volume_Å3_per_atom": 21.32, "density_g_per_cm3": 5.41, "formation_energy_eV_per_atom": -0.555, "band_gap_eV": 0.0, "magnetic_order": "antiferromagnetic", "net_spin_moment_μB_per_formula_unit": 0.0, "largest_atomic_spin_moment_μB": 3.47}, "structure": {"cell": {"a": 4.145, "c": 7.163}, "sites": [["Sr", "1a", 0, 0, 0], ["Mn", "2d", "1/3", "2/3", 0.3889], ["As", "2d", "1/3", "2/3", 0.7264]], "relaxed_in": "revPBE+D3", "starting_structure": "a calculated one from the Materials Project", "before_relaxation": {"space_group": "P-3m1", "cell": {"a": 4.076, "c": 7.351}, "sites": [["Sr", "1a", 0, 0, 0], ["Mn", "2d", "1/3", "2/3", 0.3877], ["As", "2d", "1/3", "2/3", 0.718]]}}, "notes_on_the_results": {"notes": ["Relaxed SrMn₂As₂: space group P-3m1, 5 atoms in the primitive cell, 21.32 Å³ per atom, 5.41 g/cm³", "Neighbours: Sr has 6 As at 3.09 Å [SrAs₆ octahedron, angles 84 to 96°]. Mn has 4 As (1 at 2.42 and 3 at 2.53 Å) and 3 Mn at 2.87 Å [MnAs₄ tetrahedron]. As has 4 Mn (1 at 2.42 and 3 at 2.53 Å) and 3 Sr at 3.09 Å. The shortest Sr–Mn distance is 3.67 Å.", "Formation energy: −0.555 eV per atom, from fcc Sr (space group Fm-3m), antiferromagnetic γ-Mn (space group I4/mmm, not its usual form) and grey As (space group R-3m).", "Magnetism: antiferromagnetic, with no net moment. Spins are opposed in all of the Mn–Mn pairs at 2.87 Å and in none at 4.15 Å. The spins form alternating (001) layers, 1.6 to 5.6 Å apart. The moments within atomic spheres, whose radii are about 0.4 of each atom's shortest bond and so grow with it, are Mn ±3.47 μB.", "This is the lowest state found from 21 collinear starts. On one structure close to the final one, rougher runs with fewer k-points give the states these energies in meV per Mn, by the share of Mn–Mn pairs that are opposed: this order (all at 2.87 Å and all at 6.06 Å), −364; all at 2.87 Å and none at 6.06 Å, −350; 2/3 at 2.87 Å and 2/3 at 6.06 Å, −280; 1/3 at 2.87 Å and 1/3 at 6.06 Å, −146; parallel, 0. With each relaxed and with the full k-points, this state lies 276 meV per Mn below parallel spins. The list leaves out further states, from −36 up.", "Band gap (revPBE+D3): none, as the valence and conduction bands overlap, by at least 0.19 eV. The density of states at the Fermi level, averaged over about 0.1 eV, is 0.27 per eV per atom."]}, "run_times": {"this_calculation": ["The learned potential PET-OMat, first guess at the structure, which DFT may not use (5 atoms): 8 s on 4 vCPUs (Intel Xeon).", "revPBE+D3 single point, 27 runs: from 3 s (5 atoms, 375 k-points, light settings) to 13 s (10 atoms, 250 k-points, spin-polarised, light settings) on 4 vCPUs, summing to 3.0 min.", "revPBE+D3 single point, 6 runs (10 atoms, spin-polarised, light settings): from 4 s to 9 s (both of those: 250 k-points) on 16 vCPUs, summing to 42 s.", "revPBE+D3 relaxation, 3 runs (5 atoms, spin-polarised): from 9 s (405 k-points, 6 steps) to 14 s (450 k-points, 7 steps) on 4 vCPUs (AMD EPYC), summing to 37 s.", "revPBE+D3 relaxation, 2 runs (10 atoms, 192 k-points, spin-polarised, 7 steps): 11 to 28 s each on 16 vCPUs.", "revPBE+D3 single point with band energies, 2 runs (5 atoms, 972 k-points, spin-polarised): 12 s (bands at 22 k-points) and 27 s (bands at 238 k-points) on 4 vCPUs (AMD EPYC).", "revPBE+D3 single point with band energies (5 atoms, 972 k-points, bands at 765 k-points, spin-polarised): 32 s on 16 vCPUs (AMD EPYC).", "s-dftd3, D3 dispersion energies at several volumes (5 atoms): 1 s on 4 vCPUs (Intel Xeon).", "Together these used 48 vCPU-minutes."]}}